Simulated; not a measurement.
{"formula": "RbPmMgBr6", "space_group": "P-31c", "property": "effective masses", "method": {"name": "r²SCAN+rVV10 without spin–orbit coupling or phonons, as the bare bands' conductivity masses, averaged over each edge's carriers at 300 K", "program": "Our DFT code and BoltzTraP2 26.3.1"}, "notes": ["A carrier's mass is the harmonic mean over directions.", "The distance to the next band is the least at one k-point, among the states within 0.1 eV of the edge.", "Real 4f levels, which are left out, can lie within the gap, and then take the place of a band edge.", "Spin–orbit coupling splits a degenerate valence top, and can make the holes' density-of-states mass lighter.", "The remaining notes are on the crystal's structure and ground state.", "Pm is calculated as trivalent, with its 4f electrons held in the core, so their moment and levels are left out. Its PAW file is pslibrary's, regenerated with an added f projector that was set by agreement with VASP.", "The gap in r²SCAN+rVV10 is usually too narrow, but the 4f levels that are left out, above all Pr's and Tb's, can really lie inside a wide gap, and make the real one narrower still."], "caution": "Some of these results are doubtful; see the notes after them.", "structure": {"cell": {"a": 7.215, "c": 14.401}, "sites": [["Rb", "2b", 0, 0, 0], ["Pm", "2c", "1/3", "2/3", 0.25], ["Mg", "2d", "2/3", "1/3", 0.25], ["Br", "12i", 0.0196, 0.3845, 0.639]], "relaxed_in": "r²SCAN+rVV10", "starting_structure": "a calculated one from the Alexandria database"}, "values": {"electron_mass_mₑ": 2.6, "electron_masses_by_direction_mₑ": {"in the ab plane": 2.0, "along c": 6.1}, "electron_density_of_states_mass_mₑ": 2.3, "effective_density_of_conduction_states_at_300_K_per_cm3": 9e+19, "conduction_bottom_at": "Γ", "distance_to_the_next_conduction_band_eV": 0.0, "hole_mass_mₑ": 5.9, "hole_masses_by_direction_mₑ": {"in the ab plane": 6.5, "along c": 4.9}, "hole_density_of_states_mass_mₑ": 12, "effective_density_of_valence_states_at_300_K_per_cm3": 1e+21, "valence_top_at": "Γ", "distance_to_the_next_valence_band_eV": 0.0}, "ground_state": {"method": "r²SCAN+rVV10", "program": "our DFT code", "energy_above_hull_meV_per_atom": 53, "magnetic_order_without_4f_moments": "none"}, "notes_on_the_results": {"notes": ["Two bands meet at the valence top, to within 5 meV.", "A check of the slopes at some points suggests that the interpolation makes the holes about 8% too heavy."], "on_the_method": {"known_error": "We have no test on bands as narrow as its holes', whose masses depend strongly on the functional, and whose real carriers often hop as small polarons."}}, "run_times": {"this_property": ["Our DFT code, r²SCAN+rVV10 single point with band energies, 5 runs (18 atoms, 32 k-points): from 8 s (bands at 17 k-points) to 84 s (bands at 320 k-points) on 16 vCPUs (Intel Xeon), summing to 3.4 min.", "Our DFT code, r²SCAN+rVV10 single point with band energies (18 atoms, 32 k-points, bands at 1 k-point): 18 s on 4 vCPUs (Intel Xeon).", "BoltzTraP2, band interpolation and Boltzmann transport (18 atoms, 19 bands, 196 irreducible k-points): 5 s on 4 vCPUs (AMD EPYC).", "Together these used 55 vCPU-minutes."]}}